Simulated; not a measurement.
{"formula": "Fr2MoCl6", "space_group": "Fm-3m", "property": "electric field gradients and quadrupole couplings", "method": {"name": "r²SCAN+U+rVV10 (U = 2.7 eV on Mo)", "program": "dft", "known_error": "In our tests on 74 crystals, none a known magnet or with a U, 83 quadrupole couplings lay typically 10% from the measured ones, but small ones can be far off, and in four salts with nearly degenerate d orbitals Fe's Mössbauer splittings were mostly 1.6 to 3 times too large."}, "notes": ["The gradients are for atoms at rest. Vzz is the tensor's principal value of largest size. A coupling is the size of eQVzz/h, for the isotope's tabulated quadrupole moment Q (Stone, IAEA, INDC(NDS)-0833, 2021).", "We haven't compared a gradient at Fr with measurement, so the known error doesn't cover it.", "The gradients are those of the magnetic state, whose order, uneven filling of the orbitals or slight distortion can give a site a gradient or an asymmetry that the structure's symmetry forbids. Where it makes a site's atoms differ, the largest is given. An NQR line leaves out the hyperfine field of that order, which would split it.", "The values leave out spin–orbit coupling.", "The remaining notes are on the crystal's structure and ground state.", "Nearly all the compounds of Fr from which the hull is built are copies of like elements' compounds, so a missing competing phase is likelier than usual.", "r²SCAN+U+rVV10 can choose the wrong magnetic order, or give one to a crystal that really has none."], "caution": "The crystal's structure or ground state is in some doubt; see the notes after the results.", "values": {"sites": {"Fr": {"Vzz_1e21_V_per_m2": 3.13, "asymmetry": 0.0}, "Mo": {"Vzz_1e21_V_per_m2": 15.6, "asymmetry": 0.0, "isotope": "95Mo", "quadrupole_coupling_size_MHz": 8.3, "highest_NQR_line_MHz": 2.49}, "Cl": {"Vzz_1e21_V_per_m2": 11.5, "asymmetry": 0.36, "Vzz_axis": "along ⟨100⟩ (towards a neighbouring Mo)", "isotope": "35Cl", "quadrupole_coupling_size_MHz": 22.8, "highest_NQR_line_MHz": 11.6}}}, "structure": {"cell": {"a": 10.351}, "sites": [["Fr", "8c", 0.25, 0.25, 0.25], ["Mo", "4a", 0, 0, 0], ["Cl", "24e", 0.2323, 0, 0]], "relaxed_in": "r²SCAN+U+rVV10 (U = 2.7 eV on Mo)", "starting_structure": "a guess, made by putting other elements into another crystal's structure, with its cell estimated from like compounds, by learned potentials and a fit to DFT's volumes"}, "ground_state": {"method": "r²SCAN+U+rVV10", "program": "dft", "energy_above_hull_meV_per_atom": 0, "magnetic_order": "ferromagnetic", "kind_of_order_is_decided_in_this_method": false}, "notes_on_the_results": {"notes": ["By Löwdin's projections, Cl's p orbital along the axis of Vzz holds 1.69 electrons, and the two across it 1.90 each on average. These counts move charge from anions to cations, so they compare only between sites with like neighbours, and to about 0.03 electron. In our tests such counts followed large changes of a gradient, but not always those of about 10%.", "The remaining notes are on the crystal's structure and ground state.", "The magnetic order is undecided, since the lowest states are too close to rank with confidence. The spins lie 7.3 Å or more apart and hardly couple, so they would be paramagnetic at all but the lowest temperatures.", "The gap depends on the order: in r²SCAN+U+rVV10 and on the same k-points, another state, with opposed spins and no net moment, has a gap that is 0.11 eV wider.", "The electrons with a U may settle in several states, and this is the lowest that a search found in this cell.", "The gap in r²SCAN+U+rVV10 may be too narrow, but a U on Mo or W can also open a gap in a crystal that is really a metal."]}, "run_times": {"this_property": ["r²SCAN+U+rVV10 single point with electric field gradients (9 atoms, 6×6×6 k-mesh, spin-polarised): 24 s on 16 vCPUs (Intel Xeon).", "r²SCAN+U+rVV10 single point (9 atoms, 6×6×6 k-mesh, spin-polarised): 24 s on 16 vCPUs (Intel Xeon).", "Together these used 13 vCPU-minutes."]}}